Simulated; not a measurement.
{"formula": "Ca6PtSb2", "space_group": "P-62m", "property": "magnetic ground state among collinear orders", "method": {"name": "r²SCAN+rVV10", "program": "dft", "known_error": "On metals with no moment on V to Ni or in an f shell in our tests, it told rightly whether a magnet has a net moment or is an antiferromagnet in 4 of 7, gave moments to 7 of 18 that have no magnetic order, and made weak magnets' moments several times too large. Its competing phases and elements may have used any of our builds. Put on one zero, their energies agreed within 0.13 meV per atom in nine of ten, but about one magnetic run in fifty ended in another state."}, "notes": ["The moments are spins alone, and a site's is that within a sphere whose radius is about 0.4 of its atom's shortest bond.", "A label such as Ca1 counts that element's sites, in the structure's order.", "The values with spin–orbit coupling rest on a further run, with no atom moved and the spins started along c. All the others leave it out."], "caution": "Some of these results are doubtful; see the notes after them.", "values": {"magnetic_order": "ferromagnetic", "kind_of_order_is_decided_in_this_method": false, "net_moment_μB_per_formula_unit": 0.73, "magnetisation_T": 0.032, "site_moments_μB": {"Ca1": 0.05}, "spin_polarisation_at_fermi_level_percent": -69, "with_spin_orbit": {"net_spin_moment_μB_per_formula_unit": 0.59}, "without_it_on_the_same_k_points": {"net_spin_moment_μB_per_formula_unit": 0.64}, "list_of_orders": [{"order": "parallel spins", "energy_meV_per_magnetic_atom": 0}, {"order": "no moments", "energy_meV_per_magnetic_atom": 6.3}]}, "structure": {"cell": {"a": 8.226, "c": 4.483}, "sites": [["Ca", "3f", 0.4041, 0, 0], ["Ca", "3g", 0.7567, 0, 0.5], ["Pt", "1a", 0, 0, 0], ["Sb", "2d", "1/3", "2/3", 0.5]], "relaxed_in": "r²SCAN+rVV10", "starting_structure": "a calculated one from the Alexandria database"}, "ground_state": {"method": "r²SCAN+rVV10", "program": "dft", "energy_above_hull_meV_per_atom": 47}, "notes_on_the_results": {"notes": ["By their coarse meshes of k-points, the list's energies can be several meV off.", "The polarisation is averaged over about 0.1 eV, and is negative since it favours the minority spin.", "The magnetic order is undecided, since a rougher run with opposed spins, which are slight within the atomic spheres, ended near or below parallel spins and wasn't followed up. The values are for the lowest of the other states. DFT often gives a metal weak moments that the real one lacks, so this one's may not be real.", "No state is clearly lower than this one, of those found from seven collinear starts. The list's distances and energies, per magnetic atom, are from rougher runs with fewer k-points, on the structure relaxed from parallel spins. With the two compared states relaxed and with the full k-points, the best other state lies 6.7 meV per magnetic atom higher. Most of the moment lies outside the spheres of the atoms that count as magnetic, so these energies aren't couplings between those atoms' spins. One rougher run, whose opposed spins are slight within the atomic spheres, ended 0.1 meV per magnetic atom above parallel spins, and isn't counted among the other states. So parallel spins may lead by less or not at all. The atoms that count as magnetic here are half of the Ca."]}}